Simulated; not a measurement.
{"material": "amorphous Al₅₇Si₂₃Mg₂₀ oxide", "family": "silicate glasses and oxynitrides", "design": {"base": "Al", "second": "Si", "second_percent": 23, "third": "Mg", "third_percent": 20, "fourth": null, "fourth_percent": 0, "nitrogen": 0}, "nominal_atomic_percent": {"Al": 22.66, "Mg": 7.95, "O": 60.24, "Si": 9.15}, "method": "One cell of this glass, which learned potentials quenched from the melt and DFT then relaxed. One cell's values scatter about the glass's. Springs kept the hot anions from pairing. So fast a quench leaves more disorder than a real glass has, and the composition may really crystallise or unmix. VASP then calculated the cells in r²SCAN+rVV10 at one k-point, without spin. A cell counts as relaxed if no force is over 0.15 eV/Å. A learned potential proposes how the ions follow a strain or a field, and directions in which it slides are pinned. That can leave one cell's modulus a fifth too high. The moduli are Voigt's averages, an upper bound. Neighbours are counted within 1.32 times the cation's usual distance to its three nearest anions, and their means are over the cations. The mean bond length averages each kind of bond's median. The formation energy is from the elements' crystals and molecules, whose runs had their own cutoff and k-meshes, with no correction. The electrons' responses are plain r²SCAN's. The spectrum is of independent electrons on a finer mesh, with the empty bands raised by HSE06's shift. Tauc's line is fitted where α is 30,000 to 200,000 per cm, and no gap is given where it ends well below the cells' lowest transitions. The index is at 633 nm, from ε∞ in a finite field, with that spectrum's dispersion.", "check_against_measurements": {"summary": "Against measurements on dense films and bulk glasses of oxides and oxynitrides, this method's mean error, and its root-mean-square error in a change, were: density 1% low and 5% (45 cases); Young's modulus 18% low and 21% (29 cases); index 1% high and 3% (34 cases); dielectric constant κ 3% low and 37% (76 cases); Tauc gap 13% low and 23% (31 cases, and 1 with no value). Over amorphous materials of all sorts, they were 1% high and 2% for 50 bond lengths, and 1% high and 13% for 53 coordination numbers. No formation energy or thermal conductivity was compared.", "properties": {"density": {"bar": "met", "least_change_taken_as_resolved": "12%"}, "Young's modulus": {"bar": "missed, with an error in a change of 21% (23% among films), against a bar of 11% and 64% for predicting no change", "least_change_taken_as_resolved": "26%"}, "refractive index": {"bar": "missed, with an error in a change of 4.1% among films, against a bar of 3.5% and 19% for predicting no change", "least_change_taken_as_resolved": "7%"}, "dielectric constant κ": {"bar": "missed, with an error in a change of 37% (45% among films), against a bar of 15% and 90% for predicting no change", "least_change_taken_as_resolved": "57%"}, "Tauc gap": {"bar": "missed, with an error in a change of 23%, against a bar of 9% and 39% for predicting no change", "least_change_taken_as_resolved": "26%"}, "mean bond length": {"bar": "missed, with an error in a change of 2.7% among films, against a bar of 2% and 22% for predicting no change", "least_change_taken_as_resolved": "4%"}, "mean coordination number": {"bar": "missed, with an error in a change of 13% (15% among films), against a bar of 10% and 69% for predicting no change", "least_change_taken_as_resolved": "17%"}}}, "atoms_in_the_cell": {"Al": 22, "Mg": 8, "O": 59, "Si": 9}, "density_g_per_cm3": 2.895, "youngs_modulus_gpa": 119.085, "mean_coordination": 4.41, "mean_bond_length_angstrom": 1.813, "formation_energy_ev_per_atom": -3.108, "static_dielectric_constant": 6.838, "refractive_index": 1.621, "tauc_gap_ev": 5.723, "bulk_modulus_gpa": 85.797, "shear_modulus_gpa": 46.933, "electronic_dielectric_constant": 2.592, "hse06_gap_between_levels_at_gamma_ev": 5.258, "failures": [], "structure_from_the_learned_potential": {"cubic_cell_side_angstrom": 10.469, "positions_angstrom": {"Al": [[5.685, 10.44, 1.902], [9.796, 2.222, 5.217], [3.546, 8.103, 1.014], [8.267, 8.934, 6.851], [2.667, 6.61, 3.005], [0.974, 7.093, 4.971], [6.44, 9.007, 4.119], [0.365, 4.165, 7.733], [7.166, 2.762, 9.03], [0.206, 7.715, 2.059], [5.922, 6.404, 2.435], [8.058, 1.865, 0.975], [0.06, 0.593, 0.955], [6.484, 7.687, 10.015], [9.55, 9.583, 4.341], [4.548, 1.042, 4.595], [5.055, 9.285, 6.941], [3.527, 4.197, 7.029], [2.237, 0.154, 8.853], [8.368, 9.03, 1.338], [7.462, 0.003, 8.836], [7.33, 6.19, 5.108]], "Mg": [[0.196, 8.706, 9.445], [4.339, 6.879, 5.71], [1.434, 10.357, 5.539], [5.93, 3.337, 1.49], [8.298, 5.396, 10.353], [0.606, 4.553, 2.751], [3.235, 4.81, 9.658], [10.196, 1.26, 8.159]], "O": [[1.862, 3.668, 0.48], [8.867, 0.268, 1.425], [7.351, 3.641, 0.058], [3.89, 2.547, 7.295], [7.032, 3.962, 7.802], [9.409, 8.655, 2.867], [4.034, 7.79, 7.52], [6.257, 1.338, 1.046], [7.501, 9.144, 10.14], [0.009, 3.143, 9.16], [10.083, 4.882, 0.862], [2.88, 1.421, 9.884], [6.861, 6.385, 8.872], [1.228, 10.365, 2.056], [4.281, 7.056, 2.233], [2.937, 0.275, 4.135], [5.182, 0.628, 6.173], [10.304, 0.661, 4.673], [6.748, 9.054, 2.187], [4.015, 10.368, 8.108], [9.7, 8.08, 7.892], [9.592, 5.414, 8.291], [2.082, 4.544, 7.942], [10.014, 3.391, 3.824], [0.407, 6.079, 6.271], [4.788, 8.34, 10.07], [5.684, 0.185, 3.637], [6.079, 5.928, 6.307], [8.063, 2.459, 5.03], [6.582, 7.171, 3.874], [8.412, 7.031, 6.221], [6.87, 6.582, 0.947], [3.038, 1.805, 1.999], [10.15, 2.312, 1.11], [10.43, 2.828, 6.688], [4.323, 2.68, 4.143], [9.769, 7.975, 0.564], [7.957, 9.359, 5.092], [6.097, 1.399, 8.52], [0.484, 0.158, 9.786], [2.282, 8.862, 9.338], [3.092, 6.656, 10.041], [0.373, 8.696, 5.177], [1.412, 0.414, 7.358], [1.964, 7.762, 1.772], [4.318, 3.52, 0.336], [6.643, 9.138, 7.729], [4.622, 5.029, 8.183], [8.749, 0.007, 7.592], [2.693, 7.186, 4.662], [3.851, 4.854, 5.415], [2.697, 4.782, 3.091], [7.717, 2.937, 2.421], [7.98, 5.001, 4.084], [3.881, 9.829, 1.709], [5.327, 4.755, 2.968], [5.175, 8.623, 5.343], [0.594, 6.443, 3.31], [8.272, 1.473, 9.606]], "Si": [[9.66, 6.613, 7.215], [0.229, 3.54, 0.213], [4.049, 4.222, 3.897], [3.089, 2.51, 0.537], [4.751, 1.28, 7.611], [3.523, 7.841, 9.035], [8.326, 3.467, 3.804], [6.189, 5.325, 7.818], [2.706, 0.289, 2.501]]}}, "structure_relaxed_by_dft": {"cubic_cell_side_angstrom": 10.442, "positions_angstrom": {"Al": [[5.666, 10.41, 1.878], [9.758, 2.191, 5.217], [3.512, 8.081, 1.002], [8.243, 8.923, 6.822], [2.648, 6.584, 2.983], [0.965, 7.049, 4.962], [6.418, 8.989, 4.092], [0.36, 4.166, 7.712], [7.163, 2.763, 9.004], [0.175, 7.632, 2.033], [5.899, 6.401, 2.415], [8.045, 1.859, 0.972], [0.062, 0.598, 0.972], [6.47, 7.677, 9.975], [9.533, 9.543, 4.316], [4.548, 1.037, 4.591], [5.041, 9.264, 6.915], [3.513, 4.197, 7.015], [2.231, 0.161, 8.836], [8.341, 8.999, 1.331], [7.445, 0.009, 8.809], [7.312, 6.179, 5.086]], "Mg": [[0.194, 8.687, 9.431], [4.324, 6.874, 5.674], [1.432, 10.316, 5.532], [5.931, 3.341, 1.479], [8.295, 5.411, 10.312], [0.615, 4.503, 2.751], [3.23, 4.798, 9.634], [10.165, 1.268, 8.15]], "O": [[1.864, 3.661, 0.489], [8.845, 0.262, 1.433], [7.359, 3.646, 0.055], [3.877, 2.55, 7.286], [7.021, 3.952, 7.766], [9.384, 8.604, 2.85], [4.011, 7.772, 7.483], [6.241, 1.339, 1.03], [7.479, 9.136, 10.111], [0.014, 3.142, 9.137], [10.069, 4.891, 0.871], [2.88, 1.425, 9.86], [6.85, 6.379, 8.835], [1.223, 10.352, 2.074], [4.257, 7.038, 2.22], [2.937, 0.272, 4.138], [5.183, 0.628, 6.165], [10.281, 0.644, 4.66], [6.727, 9.026, 2.175], [4.002, 10.34, 8.088], [9.677, 8.07, 7.879], [9.556, 5.406, 8.3], [2.073, 4.544, 7.932], [9.989, 3.353, 3.828], [0.398, 6.042, 6.273], [4.775, 8.318, 10.037], [5.669, 0.189, 3.611], [6.059, 5.925, 6.278], [8.026, 2.432, 5.029], [6.557, 7.153, 3.856], [8.386, 7.019, 6.206], [6.85, 6.573, 0.934], [3.053, 1.806, 2.004], [10.122, 2.316, 1.116], [10.391, 2.828, 6.673], [4.324, 2.672, 4.143], [9.712, 7.923, 0.542], [7.936, 9.334, 5.062], [6.088, 1.399, 8.509], [0.487, 0.163, 9.776], [2.275, 8.845, 9.324], [3.076, 6.642, 10.017], [0.368, 8.654, 5.171], [1.404, 0.418, 7.343], [1.931, 7.728, 1.755], [4.322, 3.524, 0.335], [6.626, 9.114, 7.705], [4.611, 5.028, 8.164], [8.73, 0.018, 7.56], [2.678, 7.157, 4.641], [3.839, 4.848, 5.403], [2.695, 4.757, 3.076], [7.696, 2.92, 2.418], [7.973, 4.98, 4.09], [3.864, 9.796, 1.7], [5.325, 4.751, 2.96], [5.151, 8.616, 5.314], [0.587, 6.395, 3.305], [8.267, 1.472, 9.582]], "Si": [[9.623, 6.6, 7.212], [0.231, 3.543, 0.215], [4.049, 4.21, 3.887], [3.096, 2.51, 0.544], [4.741, 1.283, 7.599], [3.514, 7.822, 9.001], [8.301, 3.443, 3.804], [6.177, 5.317, 7.786], [2.707, 0.289, 2.506]]}}, "run_times": ["melt and quench on the learned potential PET-MAD-S 1.6 (with VASP's single points, to correct its pressure), 5 runs (98 to 103 atoms): 4,522 to 5,054 s each on 4 vCPUs (AMD EPYC).", "r²SCAN+rVV10 relaxation in VASP, 6 runs (96 to 103 atoms): 173 to 1,434 s each on 16 vCPUs (AMD EPYC, Intel Xeon).", "r²SCAN response to a field in VASP, 4 runs (98 to 103 atoms): 533 to 1,099 s each on 16 vCPUs (AMD EPYC, Intel Xeon).", "r²SCAN+rVV10 force constants in VASP, 4 runs (98 to 103 atoms): 422 to 681 s each on 16 vCPUs (AMD EPYC).", "r²SCAN+rVV10 elastic constants in VASP, 6 runs (96 to 103 atoms): 522 to 905 s each on 16 vCPUs (AMD EPYC, Intel Xeon).", "HSE06 levels in VASP, 4 runs (98 to 103 atoms): 65 to 115 s each on 16 vCPUs (AMD EPYC).", "r²SCAN optical spectrum in VASP, 4 runs (98 to 103 atoms): 345 to 755 s each on 16 vCPUs (AMD EPYC, Intel Xeon).", "melt and quench on the learned potential PET-MAD-S 1.6 (96 atoms): 3,343 s on 4 vCPUs (Intel Xeon)."]}